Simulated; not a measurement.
{"formula": "Sr3FeRhO7", "space_group": "I4mm", "property": "surface energy and work function", "of": {"face": "(1 0 1)", "terminations": ["half a plane of Sr, with O at 0.37 Å, Sr at 0.72 Å and O at 1.19 Å beneath it as cut", "half a plane of Sr, with O at 0.36 Å, Sr at 0.68 Å and O at 1.14 Å beneath it as cut"]}, "method": {"name": "r²SCAN on a slab", "program": "dft", "known_error": "In our r²SCAN tests on four faces of Fe and Ni, work functions were 0.25 to 1.0 eV too low, and Fe's mean surface energy matched measurement; other magnets' are untested."}, "notes": ["The slab was started in the crystal's magnetic order, and no other was tried at the face.", "The surface stress is rough: in our test on one face of a metal, it went from 0.8 to 1.9 N/m with the mesh and the thickness.", "The moments are sizes, for each element's outermost atoms, however deep those lie. Each is within a sphere whose radius is about 0.4 of its atom's shortest bond, so a change in that bond at the face changes the value by that alone.", "The cut leaves half of one plane on each side, and a face that ends in a whole plane can have very different values.", "The cut breaks 30.1 Sr–O (2.59 to 2.78 Å), 2.5 Fe–O (1.94 Å) and 2.5 Rh–O (1.94 Å) bonds per nm², for the two new faces together.", "The slab's two sides differ, so its energy and stress are their means, and any pair of numbers is in the order of the terminations.", "The slab's atoms weren't shaken in DFT, so any distortion that orders the orbitals at the face may have been missed. In our tests with a U on six faces whose ions have a choice of orbitals, shaking lowered two surface energies, by 12 and 23%.", "The slab is bare and stoichiometric. A learned potential (PET-OMat) chose its cut and starting positions, from which r²SCAN relaxed it, with its middle held. A reconstruction may have been missed, and no other thickness was tried.", "The remaining notes are on the crystal's structure and ground state.", "Without a U, r²SCAN can turn an insulating oxide or halide with moments into a metal.", "r²SCAN can give a metal moments that are too large, or that the real one lacks, and can choose the wrong order."], "caution": "Some of these results are doubtful; see the notes after them.", "structure": {"cell": {"a": 3.883, "c": 20.156}, "sites": [["Sr", "2a", 0, 0, 0], ["Sr", "2a", 0, 0, 0.1784], ["Sr", "2a", 0, 0, 0.3665], ["Fe", "2a", 0, 0, 0.5841], ["Rh", "2a", 0, 0, 0.7788], ["O", "2a", 0, 0, 0.4902], ["O", "2a", 0, 0, 0.6772], ["O", "2a", 0, 0, 0.8784], ["O", "4b", 0, 0.5, 0.0847], ["O", "4b", 0, 0.5, 0.2768]], "relaxed_in": "r²SCAN", "starting_structure": "a calculated one, made by putting other elements into a structure from the Materials Project or the Crystallography Open Database and relaxing it with the learned potential PET-OMat", "slab": {"atoms": 72, "thickness_A": 11.4, "surface_cell": {"a": 7.77, "b": 10.45, "gamma": 100.7}}}, "values": {"mean_surface_energy_J_per_m2": 1.11, "work_function_eV": [3.27, 3.03], "mean_tensile_surface_stress_averaged_over_directions_N_per_m": 1.6, "outer_atoms_move_out_from_slab_middle_A": [{"Sr": -0.28}, {"Sr": -0.33}], "moment_within_spheres_of_topmost_atoms_μB": [{"Fe": 3.04, "Rh": 0.49}, {"Fe": {"least": 2.59, "greatest": 2.94}, "Rh": 0.38}], "their_moment_within_spheres_in_the_crystal_μB": [{"Fe": 3.09, "Rh": 0.59}, {"Fe": 3.09, "Rh": 0.59}]}, "ground_state": {"method": "r²SCAN", "program": "dft", "energy_above_hull_meV_per_atom": 17, "magnetic_order": "ferromagnetic", "kind_of_order_is_decided_in_this_method": false}, "notes_on_the_results": {"notes": ["Relaxed in a learned potential, the crystal itself gains a little by distorting, which may have lowered this surface energy by up to 0.09 J/m².", "In r²SCAN+U (U = 2.5 eV on Fe) the crystal is a metal. Here it's relaxed and cut without the U, which our slabs keep only for closed shells, or for magnets with a clear gap. The slab's d or f electrons may still have settled in other orbitals than the crystal's, which isn't checked directly.", "Another cut of this face gives 1.11 J/m², as the mean of its two sides.", "The remaining notes are on the crystal's structure and ground state.", "The magnetic order is undecided, since the lowest states are too close to rank with confidence.", "The ground state leaves out spin–orbit coupling, which is strong on Rh, and can change or remove the moments, and with them the order and any gap."]}, "run_times": {"this_property": ["The learned potential PET-OMat, first guess at the structure, which DFT may not use (12 atoms): 9 s on 4 vCPUs (AMD EPYC).", "The learned potential PET-OMat, screening and relaxations of candidate slabs, 4 runs: from 2.1 min (at most 96 atoms, 1 face) to 5.9 min (at most 96 atoms, 12 faces) on 16 vCPUs (Intel Xeon), summing to 13 min.", "r²SCAN relaxation in a fixed cell, 5 runs (spin-polarised, cell with vacuum): from 93 s (24 atoms, 100 k-points, 6 steps) to 15 min (48 atoms, 40 k-points, 9 steps) on 16 vCPUs, summing to 49 min.", "r²SCAN single point, 9 runs (spin-polarised): from 45 s (12 atoms, 1,372 k-points) to 10 min (72 atoms, 42 k-points, cell with vacuum) on 16 vCPUs, summing to 50 min.", "Together these used 30 vCPU-hours.", "These runs were for 5 cuts of its faces together."]}}